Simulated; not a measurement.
{"material": "amorphous SiO₂/largely crystalline HfO₂ with an oxide layer of 75% Li and 25% Pb", "family": "dipole layers between amorphous silica and largely crystalline hafnia", "design": {"dopant": "Li", "codopant": "Pb", "share": 25}, "added_cations_1e14_per_cm2": {"Li": 5.44, "Pb": 1.81}, "method": "Learned potentials made this structure. NEP89 quenched the two films, and PET-MAD relaxed them, and then, with every mass set to 25 u, melted the middle of the stack at 5000 K, held it at 3200 K for 4.5 ps, cooled it to 1400 K in 9 ps and then to 100 K, and relaxed it. r²SCAN at 500 eV (PAW, Γ point, dipole correction) then relaxed it for up to 12 steps, towards 0.12 eV/Å. Atoms tagged 0 stayed where the potentials put them, and those tagged 2 moved as one body. The undoped stacks' and crystalline oxides' values were calculated beforehand in the DFT code, with the same PAW files. A threshold shift is the vacuum step of a blank, which is the same stack with a layer of HfO₂, less this stack's.", "check_against_measurements": "This method missed its check: for six elements, differences between mean shifts were 0.32 V off, where 0.25 was allowed and predicting no change gives 0.44. That supports a large change's direction, and not its size. The other quantities are unchecked. No measured shift was compared for Li. No measured shift was compared for Pb.", "limits": "There is no silicon channel, gate metal or fixed charge, and the layer was put at the interface by hand. The potentials have no explicit long-range electrostatics. PET-MAD's energies favour large dipoles more than r²SCAN's do, so it probably exaggerates differences between layers. The slab's free faces can set its gap. The melt's height is fixed by an assumed volume for each oxide, which the added thickness mostly repeats.", "note": "This is one small glass. Its step scatters from glass to glass by 0.6 to 1.2 V, depending on the layer, so only the mean of many is a prediction. A state's shares are as the DFT code divides it among the atoms, and another division would give other shares.", "zero_of_the_shifts": "The blank only adds HfO₂ to HfO₂, which should shift nothing, yet its vacuum step lies 0.26 ± 0.05 V from that of the stack with no layer, for an unknown cause. So the zero of these shifts is unsure by about that much, and those from the blank were mostly more negative than the measured ones.", "threshold_shift_of_all_cells_V": {"mean": -0.996, "standard_error": 0.079, "cells": 126, "mean_from_the_stack_with_no_layer": -0.726}, "r2SCAN": {"vacuum_step_hafnia_less_silica_eV": 0.046, "slab_gap_eV": 3.494, "highest_filled_state_shares": {"O": 0.79, "Si": 0.0, "Hf": 0.05, "Li": 0.0, "Pb": 0.15}, "lowest_empty_state_shares": {"O": 0.33, "Si": 0.02, "Hf": 0.02, "Li": 0.03, "Pb": 0.6}, "threshold_shift_V": -0.501, "largest_force_left_eV_per_angstrom": 0.106, "dopants": {"Li": {"effective_coordination_number": 3.03, "oxygen_bond_angstrom": 1.937, "share_of_its_oxygens_on_Si": 0.56, "share_of_its_oxygens_on_Hf": 0.69}, "Pb": {"effective_coordination_number": 3.58, "oxygen_bond_angstrom": 2.371, "share_of_its_oxygens_on_Si": 0.25, "share_of_its_oxygens_on_Hf": 0.88}}, "Si_O_Si_bridges": 42, "oxygens_on_one_Si": 12, "O_O_bonds": 0}, "structure_from_the_learned_potentials": {"cell_angstrom": [10.5, 10.5, 28.0], "elements": "O O Si Si Si O O O Si O O Si O O Si O Si O Si Si O O O O O Si O Si O O O O Si O Si Si O O Si O O O O Si O O O O O O Si O O Si O O O O O O Si O Si O Si Si O O O Si Si O O O O O O O Hf O O Hf O Hf O Hf Hf O Hf O Hf Hf O O Hf O O O Hf O O O O O O Hf O O Hf O O Hf O O Hf O Hf O Hf O Hf Hf Hf O Hf O Hf O O O Hf O O O O O O O O O Hf O O Hf Li Li O Li Pb Li O Pb Li Li O O O", "tags": "1110001110011001101110100001111000000010001001111010111100111110101110002211112111212211122112112221222112211121111121111221221112121211221111121111111111111", "positions_angstrom": [[5.151, 0.686, 10.911], [10.286, 1.006, 9.579], [1.389, 7.207, 10.685], [5.177, 0.056, 6.84], [10.236, 8.836, 7.226], [8.065, 0.122, 8.539], [0.692, 4.141, 12.44], [1.233, 9.58, 12.958], [7.651, 2.555, 11.318], [1.141, 4.42, 7.619], [4.697, 5.555, 5.659], [1.718, 5.225, 13.077], [9.197, 3.012, 11.115], [2.021, 5.082, 5.255], [1.091, 3.98, 6.053], [2.635, 8.12, 10.349], [6.201, 0.159, 12.066], [6.965, 6.523, 6.803], [9.266, 10.267, 9.528], [4.681, 4.107, 9.314], [1.07, 6.249, 9.401], [5.476, 10.496, 8.403], [8.312, 6.952, 9.243], [4.266, 1.364, 6.441], [8.49, 2.088, 6.81], [3.159, 6.142, 5.785], [2.283, 10.496, 5.469], [5.603, 1.334, 9.478], [3.192, 4.681, 13.411], [1.284, 2.811, 10.176], [2.128, 0.393, 10.632], [9.384, 10.019, 6.43], [2.674, 8.983, 5.983], [4.204, 9.258, 6.56], [2.622, 1.268, 6.453], [8.585, 3.684, 6.466], [8.774, 4.814, 7.647], [2.877, 6.382, 7.372], [1.402, 1.322, 9.481], [6.706, 0.15, 6.234], [2.934, 7.616, 5.101], [1.292, 8.655, 6.815], [0.486, 1.522, 12.34], [8.154, 0.487, 6.961], [1.854, 2.555, 5.875], [8.666, 9.346, 10.713], [3.178, 4.692, 9.256], [7.592, 1.008, 11.931], [5.221, 6.728, 12.286], [9.471, 7.399, 7.033], [6.486, 7.705, 12.457], [7.084, 4.106, 5.876], [7.878, 7.136, 11.829], [0.267, 2.91, 11.494], [5.046, 4.537, 10.807], [3.01, 0.853, 13.165], [10.009, 3.853, 5.62], [5.543, 4.683, 8.023], [6.948, 2.231, 9.828], [10.347, 7.54, 11.138], [8.815, 7.681, 10.617], [6.193, 9.094, 11.677], [10.352, 6.57, 15.391], [2.164, 1.002, 8.013], [1.761, 0.48, 12.292], [2.068, 5.464, 8.436], [1.998, 6.345, 11.94], [4.546, 2.48, 9.054], [5.767, 0.316, 13.6], [8.352, 6.4, 7.665], [6.032, 5.204, 6.549], [10.206, 9.215, 8.806], [9.443, 3.208, 21.254], [1.937, 10.068, 20.635], [10.059, 1.619, 19.427], [6.913, 3.57, 12.292], [7.921, 6.777, 17.658], [2.436, 4.934, 18.914], [3.38, 8.469, 21.084], [8.827, 6.194, 14.98], [7.706, 4.328, 19.241], [8.853, 4.84, 17.65], [10.022, 8.552, 22.899], [5.874, 3.596, 19.777], [1.968, 1.474, 22.56], [3.149, 1.432, 20.897], [6.048, 10.108, 15.433], [5.139, 5.586, 19.916], [5.236, 4.593, 12.913], [4.197, 3.25, 21.05], [8.755, 1.289, 21.05], [0.649, 10.452, 18.944], [2.377, 7.042, 16.939], [6.879, 4.625, 21.795], [5.961, 10.372, 19.992], [7.3, 4.485, 16.355], [9.834, 6.902, 21.013], [7.281, 7.615, 22.825], [6.005, 6.489, 21.874], [5.26, 3.152, 14.38], [9.948, 10.044, 20.759], [1.573, 3.424, 20.761], [2.049, 8.52, 22.714], [6.937, 1.809, 20.155], [7.408, 8.813, 16.201], [0.694, 6.795, 22.474], [1.791, 6.684, 20.775], [2.039, 1.566, 19.161], [6.252, 7.409, 18.839], [3.051, 7.983, 19.177], [1.96, 4.899, 22.783], [3.488, 1.535, 17.599], [2.226, 2.983, 17.11], [2.471, 10.224, 17.469], [8.994, 8.709, 17.479], [4.589, 1.277, 19.27], [8.788, 5.112, 21.015], [0.179, 8.385, 18.659], [0.903, 3.302, 18.711], [5.598, 5.732, 14.592], [1.309, 6.672, 18.671], [3.092, 5.045, 21.075], [0.58, 3.257, 22.455], [4.286, 8.976, 15.353], [8.45, 8.412, 21.42], [9.964, 1.292, 22.742], [3.646, 8.553, 17.257], [10.261, 5.063, 19.268], [7.73, 9.019, 19.116], [7.448, 10.205, 21.418], [6.963, 6.644, 15.663], [9.984, 5.083, 22.795], [10.315, 8.207, 15.553], [5.465, 8.26, 20.637], [7.497, 6.769, 20.413], [5.324, 9.311, 18.253], [4.01, 6.635, 22.135], [4.376, 10.393, 21.322], [6.633, 8.076, 14.034], [9.838, 10.465, 17.362], [6.176, 2.849, 16.057], [5.144, 3.286, 17.8], [5.287, 6.92, 17.112], [0.756, 10.142, 22.348], [9.006, 1.568, 17.031], [3.857, 6.608, 11.001], [7.299, 1.215, 16.044], [3.552, 9.645, 10.224], [3.512, 5.007, 16.587], [2.857, 9.817, 14.26], [4.712, 1.105, 16.067], [9.7, 9.426, 13.706], [4.308, 1.626, 14.06], [4.636, 7.363, 14.173], [0.024, 6.011, 16.935], [9.906, 3.219, 17.314], [0.975, 5.947, 14.37]]}, "structure_after_r2SCAN": {"cell_angstrom": [10.5, 10.5, 28.0], "elements": "O O Si Si Si O O O Si O O Si O O Si O Si O Si Si O O O O O Si O Si O O O O Si O Si Si O O Si O O O O Si O O O O O O Si O O Si O O O O O O Si O Si O Si Si O O O Si Si O O O O O O O Hf O O Hf O Hf O Hf Hf O Hf O Hf Hf O O Hf O O O Hf O O O O O O Hf O O Hf O O Hf O O Hf O Hf O Hf O Hf Hf Hf O Hf O Hf O O O Hf O O O O O O O O O Hf O O Hf Li Li O Li Pb Li O Pb Li Li O O O", "tags": "1110001110011001101110100001111000000010001001111010111100111110101110002211112111212211122112112221222112211121111121111221221112121211221111121111111111111", "positions_angstrom": [[5.188, 0.654, 10.887], [10.302, 0.958, 9.61], [1.427, 7.153, 10.686], [5.177, 0.056, 6.84], [10.236, 8.836, 7.226], [8.065, 0.122, 8.539], [0.72, 4.046, 12.386], [1.256, 9.449, 12.906], [7.717, 2.447, 11.22], [1.141, 4.42, 7.619], [4.697, 5.555, 5.659], [1.838, 5.054, 12.966], [9.254, 2.923, 11.05], [2.021, 5.082, 5.255], [1.091, 3.98, 6.053], [2.671, 8.065, 10.351], [6.283, 0.025, 11.944], [6.965, 6.523, 6.803], [9.255, 10.24, 9.544], [4.684, 4.08, 9.29], [1.056, 6.256, 9.37], [5.476, 10.496, 8.403], [8.327, 6.921, 9.229], [4.266, 1.364, 6.441], [8.49, 2.088, 6.81], [3.159, 6.142, 5.785], [2.283, 10.496, 5.469], [5.596, 1.33, 9.458], [3.293, 4.447, 13.236], [1.339, 2.742, 10.154], [2.162, 0.305, 10.611], [9.384, 10.019, 6.43], [2.674, 8.983, 5.983], [4.204, 9.258, 6.56], [2.622, 1.268, 6.453], [8.585, 3.684, 6.466], [8.774, 4.814, 7.647], [2.877, 6.382, 7.372], [1.424, 1.249, 9.488], [6.706, 0.15, 6.234], [2.934, 7.616, 5.101], [1.292, 8.655, 6.815], [0.566, 1.438, 12.329], [8.154, 0.487, 6.961], [1.854, 2.555, 5.875], [8.694, 9.263, 10.702], [3.195, 4.722, 9.275], [7.674, 0.867, 11.735], [5.236, 6.616, 12.229], [9.471, 7.399, 7.033], [6.5, 7.591, 12.349], [7.084, 4.106, 5.876], [7.906, 7.016, 11.769], [0.314, 2.804, 11.462], [5.132, 4.46, 10.758], [3.096, 0.646, 13.126], [10.009, 3.853, 5.62], [5.543, 4.683, 8.023], [6.949, 2.226, 9.749], [10.382, 7.47, 11.164], [8.859, 7.611, 10.604], [6.195, 8.963, 11.522], [10.554, 6.325, 15.274], [2.164, 1.002, 8.013], [1.805, 0.354, 12.28], [2.068, 5.464, 8.436], [2.069, 6.21, 11.857], [4.52, 2.458, 9.03], [5.922, 0.122, 13.488], [8.352, 6.4, 7.665], [6.032, 5.204, 6.549], [10.206, 9.215, 8.806], [9.732, 2.775, 21.099], [2.227, 9.635, 20.48], [10.384, 1.206, 19.291], [6.991, 3.4, 12.252], [8.139, 6.375, 17.499], [2.708, 4.521, 18.739], [3.669, 8.036, 20.929], [9.046, 6.022, 14.748], [7.976, 3.896, 19.069], [9.095, 4.424, 17.486], [10.311, 8.119, 22.744], [6.16, 3.133, 19.624], [2.257, 1.04, 22.405], [3.438, 0.999, 20.742], [6.276, 9.744, 15.263], [5.432, 5.165, 19.749], [5.325, 4.403, 12.851], [4.486, 2.817, 20.895], [9.044, 0.856, 20.895], [0.946, 10.029, 18.786], [2.608, 6.637, 16.798], [7.168, 4.191, 21.64], [6.254, 9.939, 19.84], [7.579, 4.14, 16.118], [10.123, 6.469, 20.858], [7.57, 7.182, 22.67], [6.294, 6.055, 21.719], [5.348, 2.938, 14.319], [10.238, 9.61, 20.604], [1.862, 2.991, 20.606], [2.338, 8.087, 22.559], [7.24, 1.377, 19.986], [7.661, 8.462, 16.08], [0.984, 6.362, 22.319], [2.081, 6.251, 20.62], [2.339, 1.154, 19.021], [6.484, 6.954, 18.709], [3.326, 7.556, 19.029], [2.25, 4.466, 22.628], [3.765, 1.124, 17.462], [2.487, 2.552, 16.963], [2.718, 9.824, 17.333], [9.239, 8.313, 17.383], [4.898, 0.885, 19.122], [9.077, 4.679, 20.86], [0.448, 7.975, 18.523], [1.157, 2.864, 18.562], [5.803, 5.529, 14.439], [1.559, 6.253, 18.533], [3.381, 4.612, 20.92], [0.869, 2.824, 22.3], [4.453, 8.676, 15.224], [8.74, 7.978, 21.265], [10.253, 0.858, 22.587], [3.891, 8.141, 17.117], [10.537, 4.643, 19.093], [7.972, 8.594, 18.992], [7.737, 9.772, 21.263], [7.203, 6.355, 15.528], [10.274, 4.649, 22.64], [10.558, 7.95, 15.471], [5.754, 7.827, 20.482], [7.786, 6.336, 20.254], [5.573, 8.902, 18.106], [4.299, 6.202, 21.98], [4.665, 9.959, 21.167], [6.74, 7.952, 13.919], [10.05, 10.076, 17.272], [6.434, 2.494, 15.867], [5.461, 2.892, 17.641], [5.518, 6.546, 16.956], [1.045, 9.708, 22.193], [9.29, 1.169, 16.735], [3.893, 6.461, 10.951], [7.567, 0.86, 15.779], [3.631, 9.575, 10.301], [3.769, 4.593, 16.479], [2.969, 9.575, 14.204], [4.977, 0.76, 15.919], [9.762, 9.14, 13.693], [4.459, 1.352, 14.005], [4.74, 7.108, 14.118], [0.185, 5.692, 16.783], [10.153, 2.811, 17.154], [1.212, 5.752, 14.298]]}, "run_times": ["melt and quench of 2 cells with the learned potential PET-MAD, 64 runs (157 atoms): 3,296 to 5,521 s each on 4 vCPUs (AMD EPYC, Intel Xeon).", "r²SCAN relaxation, 126 runs (157 atoms): 100 to 691 s each on 16 vCPUs (AMD EPYC, Intel Xeon).", "HSE06 single point, 4 runs (157 atoms): 333 to 671 s each on 16 vCPUs (AMD EPYC, Intel Xeon)."]}